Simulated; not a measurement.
{"formula": "C6H14ClEuN10O7", "space_group": "P-1", "property": "orbital make-up of the electronic states", "method": {"name": "r²SCAN+rVV10, with Löwdin's projections of the states", "program": "our DFT code", "known_error": "In our tests on 61 crystals, our DFT code and VASP agreed within 0.05 eV on a centre and 1 point on a share nine times in ten, but another choice of orbitals often changes a share by 10 to 60% of itself, and typically moves a centre by 0.1 eV, or by 0.3 for an early metal's d and 0.7 for a metal's p."}, "notes": ["Our DFT code projects the states on free atoms' orbitals, made orthogonal by Löwdin's method, and our own script averages over energy, so counts and shares are approximate.", "A shell's centre is the mean energy of the middle 80% of its filled states, over all its element's atoms, and its marks are the means around their 10% and 90% points. Its count includes its share of the bonds, so a formally empty shell has one too.", "Energies are from the valence-band top, and states are counted down to −12 eV. A shell may have gaps between its marks, so its centre is a mean and needn't be a level. Weight in a distant band can pull a mark far out, and the centre too.", "The shares of the highest filled and the lowest empty state are means over any states that are degenerate with them. Those within 0.3 eV can differ, since a flatter band nearby can outweigh that state.", "The rest of the states lies in shells that aren't named, such as most elements' outer s, or in no orbital, as between the atoms. Most metals' empty p shells aren't projected on, so their neighbours' counts and shares take in part of that weight.", "The d shell of Eu is wide enough to take in part of the neighbours' states, so its weight in the filled states can be too high.", "These states are calculated without spin–orbit coupling, which would split Eu 4f.", "The remaining notes are on the crystal's structure and ground state.", "r²SCAN puts Eu's filled 4f levels too high, which narrows the gap of a compound of divalent Eu or closes it, and its volume can be 5% too small. It also binds trivalent Eu too weakly, by about 0.6 eV for each Eu atom beyond its usual error, in our test against measurement.", "Beside the open 4f shell of trivalent Ce, Eu or Yb, the gap in r²SCAN+rVV10 usually opens at the 4f levels, and was 4 to 8 times too narrow in our tests on five oxides.", "r²SCAN+rVV10 can choose the wrong magnetic order, or give one to a crystal that really has none."], "caution": "Some of these results are doubtful; see the notes after them.", "values": {"filled_shells": {"Eu 5d": {"electrons_per_atom": 1.1, "centre_eV": -4.22, "lower_mark_eV": -7.7, "upper_mark_eV": -1.5}, "Eu 4f": {"electrons_per_atom": 6.2, "centre_eV": -1.26, "lower_mark_eV": -2.0, "upper_mark_eV": -0.6}, "C 2p": {"electrons_per_atom": 2.2, "centre_eV": -6.09, "lower_mark_eV": -10.1, "upper_mark_eV": -2.4}, "O 2p": {"electrons_per_atom": 4.8, "centre_eV": -3.72, "lower_mark_eV": -7.7, "upper_mark_eV": -1.1}, "N 2p": {"electrons_per_atom": 3.4, "centre_eV": -4.77, "lower_mark_eV": -10.3, "upper_mark_eV": -0.8}, "H 1s": {"electrons_per_atom": 0.5, "centre_eV": -6.68, "lower_mark_eV": -8.8, "upper_mark_eV": -3.6}, "Cl 3p": {"electrons_per_atom": 5.6, "centre_eV": -1.32, "lower_mark_eV": -2.2, "upper_mark_eV": -1.1}}, "shares_within_0.3_eV_of_the_valence_band_top_percent": {"N 2p": 83, "C 2p": 6, "O 2p": 5, "Eu 4f": 2, "Cl 3p": 1, "H 1s": 1, "the rest": 3}, "shares_within_0.3_eV_of_the_conduction_band_bottom_percent": {"Eu 4f": 85, "O 2p": 8, "N 2p": 3, "C 2p": 1, "the rest": 1}, "shares_of_the_highest_filled_state_percent": {"N 2p": 87, "C 2p": 6, "O 2p": 4, "the rest": 2}, "shares_of_the_lowest_empty_state_percent": {"Eu 4f": 87, "O 2p": 8, "N 2p": 2, "C 2p": 1, "the rest": 1}}, "structure": {"cell": {"a": 9.077, "b": 10.039, "c": 9.875, "alpha": 61.51, "beta": 76.56, "gamma": 86.47}, "sites": [["Eu", "2i", 0.1516, 0.1177, 0.0344], ["C", "2i", 0.0841, 0.2303, 0.722], ["C", "2i", 0.1074, 0.2738, 0.5478], ["C", "2i", 0.2273, 0.84, 0.9235], ["C", "2i", 0.2486, 0.5204, 0.8998], ["C", "2i", 0.3604, 0.7467, 0.8997], ["C", "2i", 0.3652, 0.4093, 0.4256], ["O", "2i", 0.0011, 0.1128, 0.8217], ["O", "2i", 0.0604, 0.1096, 0.2926], ["O", "2i", 0.0968, 0.7913, 0.9402], ["O", "2i", 0.1535, 0.3067, 0.76], ["O", "2i", 0.2635, 0.9602, 0.9203], ["O", "2i", 0.3168, 0.9446, 0.2087], ["O", "2i", 0.4185, 0.1938, 0.9], ["N", "2i", 0.1663, 0.5463, 0.3874], ["N", "2i", 0.2161, 0.5877, 0.7559], ["N", "2i", 0.2125, 0.4033, 0.4485], ["N", "2i", 0.2293, 0.3731, 0.0046], ["N", "2i", 0.2876, 0.3556, 0.1263], ["N", "2i", 0.287, 0.6335, 0.3298], ["N", "2i", 0.3167, 0.5895, 0.9591], ["N", "2i", 0.3383, 0.483, 0.1019], ["N", "2i", 0.4132, 0.5551, 0.3508], ["N", "2i", 0.4495, 0.2884, 0.4741], ["H", "2i", -0.0005, 0.2993, 0.5132], ["H", "2i", 0.0459, 0.9195, 0.6512], ["H", "2i", 0.1228, 0.0698, 0.3705], ["H", "2i", 0.1518, 0.1773, 0.5319], ["H", "2i", 0.1615, 0.5179, 0.7333], ["H", "2i", 0.1873, 0.6973, 0.7126], ["H", "2i", 0.321, 0.9533, 0.3024], ["H", "2i", 0.2944, 0.8348, 0.2494], ["H", "2i", 0.4125, 0.7985, 0.7729], ["H", "2i", 0.4517, 0.292, 0.8046], ["H", "2i", 0.4445, 0.7509, 0.9605], ["H", "2i", 0.4077, 0.1867, 0.4964], ["H", "2i", 0.4717, 0.1178, 0.8763], ["H", "2i", 0.437, 0.6904, 0.5681], ["Cl", "2i", 0.2802, 0.9624, 0.5211]], "relaxed_in": "r²SCAN+rVV10", "starting_structure": "a measured one from the Crystallography Open Database"}, "ground_state": {"method": "r²SCAN+rVV10", "program": "our DFT code", "energy_above_hull_meV_per_atom": 187, "magnetic_order": "antiferromagnetic"}, "notes_on_the_results": {"notes": ["What a shell has below the lowest energy that is counted, as in the 2s bands of N, O and F, is left out, so its count can be short. That limit may run through a band here, so the marks and centres of C 2p and N 2p may depend on it.", "The remaining notes are on the crystal's structure and ground state.", "Its volume ends 6% smaller than in the measured structure from which it began. The calculation leaves out thermal and zero-point expansion.", "Its Eu has a moment of about 6 μB, which marks it as trivalent, or nearly so. The real trivalent ion has no moment in its ground state, since its orbital moment, which is left out here, cancels its spin. r²SCAN+rVV10 also puts its one empty majority-spin 4f level at or just above the Fermi level, which closes any real gap or makes it far too narrow."]}, "run_times": {"this_property": ["Our DFT code, r²SCAN+rVV10 single point with density of states (78 atoms, 4×4×4 k-mesh, 7×7×7 k-mesh for the density of states, spin-polarised): 32 min on 16 vCPUs (AMD EPYC)."]}}